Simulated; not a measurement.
{"title": "A matched pair for the selective deposition of HfO₂: HfCl₄, with toluidine as the inhibitor, on Cu(111) and on SiO₂", "precursor": "HfCl₄ [hafnium tetrachloride]", "inhibitor": "toluidine [p-toluidine]", "series": ["Selective deposition: HfCl₄ [hafnium tetrachloride], after each inhibitor, on two surfaces. The first is bare Cu(111), and the second is amorphous SiO₂ with 4.1 OH per nm²"], "method": "Plane-wave PAW DFT, on periodic slabs. Learned potentials quenched any glass and proposed the poses and paths, and r²SCAN+rVV10 refined the lowest, so it gives the structures, bond lengths and charges. The other functionals' energies are single points on those structures, with hybrids only where the slab has a gap. A lower pose or path may exist, and only a few sorts of first reaction were searched. On a layer those were up to three sorts at what is left of the surface, and one attack on the inhibitor.", "known_errors": "Such calculations failed our test of whether they predict a measured selectivity. A kinetic rule, which we fixed beforehand, turned their energies into a call of growth on one surface, on the other, or with no selectivity. It was right for 22 of 50 published cases (44%), where always saying “no selectivity” is right for 25. Of the 25 selective cases it got 6 and had 3 backwards, and it called 9 of the other 25 selective. Where all the functionals agreed it was right for 19 of 38. On 24 further cases it got 11, as does that same guess. This tests the slabs, the energies and that rule together, and says nothing of any one energy's accuracy. The simpler comparisons of rates that are given here weren't tested themselves, and neither they nor the methods' agreement should be read as a forecast of whether or where a film grows. Each surface is one small, ideal patch, which is taken to stay as it is. A rate is that of the most reactive site that was found, however scarce, so a face with few such sites can seem as reactive as one with many. Steps, grain boundaries, dirt, later reactions, the precursor's decomposition in the gas and the growth of nuclei are left out, so a ratio of first steps' rates isn't a film's selectivity. This method's transition states missed our check against measurements: r²SCAN+rVV10 put 18 of 19, mostly of small molecules on silicon and metals, lower against the gas than experiments do, and was off by 0.38 eV on average (76% of their mean size, or 3.7 decades in a rate at 250 °C), and rev-vdW-DF2 by 0.30 eV (59%). A second check judged r²SCAN+rVV10's mean errors by pass marks that we fixed beforehand. Its measurements are mostly of small molecules, and its desorptions mostly of weakly bound ones, near 200 K. The 55 free-energy barriers to desorption from metals were 22% off, mostly too high, which passes, but is no better than guessing one value for all (rev-vdW-DF2 was 30% off, mostly too low, and misses). Without Au and Ag r²SCAN+rVV10's error is 32%, which would miss. The 31 on bare oxides and graphite were 18% off, which passes (rev-vdW-DF2 was 29% off, and misses). The 20 prefactors of desorption were 1.5 decades off, mostly too high, which only just passes, but is no better than guessing one value for all. The 16 free-energy barriers to a first reaction on metals were 26% off, mostly too low, which misses (rev-vdW-DF2 was 26% off, mostly too low, and misses). The 14 free-energy barriers to a layer's decomposition on metals were 51% off, mostly too high, which misses, and is no better than guessing one value for all (rev-vdW-DF2 was 50% off, and misses). The worst was four times too high, in a perfect layer that left its fragments no free site, and 3 more layers gave no value. The 10 chances that a precursor reacts at a collision were 4.2 decades off, too high in 8, which misses, and is no better than guessing one value for all (rev-vdW-DF2 was 4.0 decades off, too high in 8, and misses). About half of those references are our estimates from the dose that saturates a face, whereas the calculation is for its best site. The 12 chances that H₂ or CH₄ reacts at a collision with a metal were 1.6 decades off, too high in 12, which passes (rev-vdW-DF2 was 1.0 decades off, too high in 10, and passes). The 43 full layers' densities were 27% off, which misses. On metals the outcome was right for 42 of 43 molecules that react on heating, and 18 of 27 that leave whole, which misses. Another 5 of its slowest cases hadn't ended. No rate was checked for a precursor of Mo, Ru or Hf, on a native oxide, or for any precursor on a layer. The SiO₂ slab isn't in its lowest form. The values here count from the slab as it was prepared, unless they say otherwise.", "definitions": "Energies are electronic ones, in eV, with no zero-point term. A binding energy, a top and a reaction energy count from the surface and the molecule apart, and are negative where they lie lower. A reaction's top is its highest saddle, or what stands in for one, and its products may lie higher still. Its barrier is that top above the whole molecule's bound state, as it's given. No barrier was searched between that state and the gas or a path's start, so the desorption barrier is taken as the binding's size. A reaction's values are those of the site where its path was followed, and its product may lie lower at another. A table of the fastest reaction's rates takes each method's own fastest at each temperature. But on a layer each reaction's way in from the gas was followed too, and gives the top where it's the harder step. A star marks what is bound to the surface, and ·H a molecule or ligand that has taken up a hydrogen.", "rates": {"about": "Rates are by transition-state theory, from each named method's energies on r²SCAN+rVV10's structures, with a value for each temperature. The spread is the range of the methods' logarithms. rev-vdW-DF2 and optB88-vdW are close kin, so their agreement shows little. Gases are ideal, with their translation, rigid rotation, symmetry number and spin. Calculated vibrations are r²SCAN+rVV10's harmonic ones, of the whole molecule and of the surface's light atoms that it engages. A small imaginary one counts as real, and any under 50 cm⁻¹ is raised to that. Vibrations from the clean face are r²SCAN+rVV10's harmonic ones for the same sort of state without the inhibitor, so they leave out any entropy that crowding takes. Estimated vibrations come from a rule of ours, which turns a gas's rigid motions into soft vibrations and is fitted to calculated ones, so their prefactors are only typical ones. On 919 calculated states, most of them outside that fit, it misses the free energy's thermal part by 12% on average (about 13-fold in a rate at 280 °C), and by far more with bulky ligands, so it's shifted to match a like calculated state where there is one. Every site is taken to cover 0.2 nm², to match the calculated one, to ignore its neighbours and to trap each molecule that strikes it while it's empty. Desorption follows from that by detailed balance. “At once” marks a constant over kT/h, about 10¹³ s⁻¹, where this theory fails and no spread is given. A reaction's rate is how fast an unreacted site is converted for good, if that were its only reaction. A product can fall back until its by-product leaves, or until a further step uses it up, which is assumed to take a second. Only the time that a site spends unreacted is counted, unless a reaction's note says otherwise, so a rate can exceed that step's. An H atom that splits off an arriving molecule on a metal is assumed not to return. The rate includes the wait for a molecule, so it can't exceed the collisions, and methods that all reach that limit may still differ on the barrier. Tunnelling, other conformers and a weakly bound molecule's free gliding are left out, so the spread isn't the whole error. These are single steps on an ideal face, and not rates of growth.", "celsius": [150, 250, 350], "pressures_Pa": {"precursor": 10, "inhibitor": 100}}, "surfaces": {"Cu(111)": {"is": "bare Cu(111)", "work_function_eV": {"r²SCAN+rVV10": 4.93}}, "SiO₂": {"is": "amorphous SiO₂ with 4.1 OH per nm²", "note": "This is one patch of 1.5 nm² of one glass, whose sites differ from each other and from other patches'. It has strained small rings, and hollows about 5 Å deep.", "slab's_band_edges_from_the_vacuum_eV": {"r²SCAN+rVV10": {"highest_filled": -8.15, "lowest_empty": -1.93}, "HSE06-D3(BJ)": {"highest_filled": -9.09, "lowest_empty": -1.75}}}}, "precursor_on_the_clean_surfaces": {"Cu(111)": {"cell": "0.88 nm², 64 atoms before the gas, 4×4 k-points and 510 eV", "whole_molecule": {"held_by": "4 bonds between its Hf and the face's Cu and 3 bonds between its Cl and the face's Cu", "shortest_distances_Å": {"its Hf to the face's Cu": 2.51, "its Cl to the face's Cu": 2.43}, "its_most_stretched_bond": "Hf–Cl, by 8%", "bader_charge_of_the_bound_molecule_e": -0.3, "binding_energy_eV": {"r²SCAN+rVV10": -1.24, "rev-vdW-DF2": -0.72, "optB88-vdW": -0.78, "spread": "0.52 eV (42%)"}, "vibrations": "calculated", "desorption": {"log10_prefactor_per_second_at_250_C": 16.5, "log10_rate_constant_per_second": {"r²SCAN+rVV10": [3.0, 5.6, 7.4], "rev-vdW-DF2": [9.2, 10.6, 11.6], "optB88-vdW": [8.5, 10.1, 11.1], "spread": [6.2, 5.0, 4.2]}}}, "fastest_reaction_by_r²SCAN+rVV10_at_250_C": {"equation": "HfCl₄ → HfCl₃* + Cl*", "doubts": ["Some of these results are doubtful; see the notes after them."], "sort": "scission of its Hf–Cl bond", "lengths_at_its_top_Å": {"Hf–Cl, parting": 2.95}, "bader_charge_of_the_gas's_atoms_at_its_end_e": -0.21, "reaction_energy_eV": {"r²SCAN+rVV10": -1.19, "rev-vdW-DF2": -0.71, "optB88-vdW": -0.77, "spread": "0.48 eV (40%)"}, "vibrations": "calculated", "log10_prefactor_per_second_at_250_C": 12.8, "notes_on_the_results": {"doubts": ["By r²SCAN+rVV10 at 250 °C its product mostly falls back, so its rate rests on the assumed further step, and would be higher if that is quicker, as when its parts move apart on the metal or one of them desorbs."]}}}, "SiO₂": {"cell": "1.45 nm², 101 atoms before the gas, 1×1 k-points and 540 eV", "whole_molecule": {"held_by": "2 bonds between its Hf and the face's O and 2 hydrogen bonds between its Cl and the face's H", "shortest_distances_Å": {"its Hf to the face's O": 2.32, "its Cl to the face's H": 2.36}, "its_most_stretched_bond": "Hf–Cl, by 6%", "bader_charge_of_the_bound_molecule_e": -0.04, "binding_energy_eV": {"r²SCAN+rVV10": -1.32, "rev-vdW-DF2": -1.03, "optB88-vdW": -1.28, "HSE06-D3(BJ)": -1.36, "ωB97M-V": -1.44, "spread": "0.41 eV (31%)"}, "vibrations": "calculated", "desorption": {"log10_prefactor_per_second_at_250_C": 17.4, "log10_rate_constant_per_second": {"r²SCAN+rVV10": [3.0, 5.7, 7.6], "rev-vdW-DF2": [6.4, 8.5, 9.9], "optB88-vdW": [3.5, 6.2, 8.0], "HSE06-D3(BJ)": [2.5, 5.4, 7.3], "ωB97M-V": [1.6, 4.6, 6.7], "spread": [4.8, 3.9, 3.2]}}}, "fastest_reaction_by_r²SCAN+rVV10_at_250_C": {"equation": "O–H* + HfCl₄ → O–HfCl₃* + HCl", "sort": "exchange of its Cl with the face's O–H", "lengths_at_its_top_Å": {"O–H, parting": 1.39, "H–Cl, forming": 1.43, "Hf–O, forming": 2.1}, "reaction_energy_with_the_by_product_in_the_gas_eV": {"r²SCAN+rVV10": -0.56, "rev-vdW-DF2": -0.43, "optB88-vdW": -0.59, "HSE06-D3(BJ)": -0.66, "ωB97M-V": -0.67, "spread": "0.24 eV (43%)"}, "desorption_barrier_of_the_by_product_eV": {"r²SCAN+rVV10": 0.5, "rev-vdW-DF2": 0.4, "optB88-vdW": 0.49, "HSE06-D3(BJ)": 0.43, "ωB97M-V": 0.49, "spread": "0.10 eV (20%)"}, "vibrations": "calculated", "log10_prefactor_per_second_at_250_C": 12.5}}}, "inhibitor_on_the_clean_surfaces": {"Cu(111)": {"cell": "0.88 nm², 64 atoms before the gas, 4×4 k-points and 510 eV", "whole_molecule": {"held_by": "1 bond between its N and the face's Cu", "shortest_distances_Å": {"its N to the face's Cu": 2.19}, "bader_charge_of_the_bound_molecule_e": 0.04, "binding_energy_eV": {"r²SCAN+rVV10": -1.32, "rev-vdW-DF2": -0.98, "optB88-vdW": -1.1, "spread": "0.34 eV (26%)"}, "vibrations": "calculated", "desorption": {"log10_prefactor_per_second_at_250_C": 17.8, "log10_rate_constant_per_second": {"r²SCAN+rVV10": [3.2, 6.0, 7.9], "rev-vdW-DF2": [7.3, 9.3, 10.7], "optB88-vdW": [5.8, 8.2, 9.7], "spread": [4.1, 3.3, 2.8]}}}, "fastest_reaction_by_r²SCAN+rVV10_at_250_C": {"equation": "toluidine → C₇H₈N* + H*, by C–H scission", "doubts": ["Some of these results are doubtful; see the notes after them."], "sort": "scission of one of its C–H bonds", "lengths_at_its_top_Å": {"C–H, parting": 1.84}, "bader_charge_of_the_gas's_atoms_at_its_end_e": -0.64, "reaction_energy_eV": {"r²SCAN+rVV10": -0.82, "rev-vdW-DF2": -0.17, "optB88-vdW": -0.07, "spread": "0.75 eV (91%)"}, "vibrations": "calculated", "log10_prefactor_per_second_at_250_C": 12.8, "notes_on_the_results": {"doubts": ["By r²SCAN+rVV10 at 250 °C its H could return within a second, so its rate holds only if that H is carried off."]}}, "other_reactions": [{"equation": "toluidine → C₇H₈N* + H*, by N–H scission", "doubts": ["Some of these results are doubtful; see the notes after them."], "r²SCAN+rVV10": {"reaction_energy_eV": -0.94}, "notes_on_the_results": {"doubts": ["Its reaction energy is that of a lower form of the product, to which no way was calculated."]}}]}, "SiO₂": {"cell": "1.45 nm², 101 atoms before the gas, 1×1 k-points and 540 eV", "whole_molecule": {"held_by": "1 hydrogen bond between its N and the face's H", "shortest_distances_Å": {"its N to the face's H": 1.78}, "bader_charge_of_the_bound_molecule_e": 0.1, "binding_energy_eV": {"r²SCAN+rVV10": -1.15, "rev-vdW-DF2": -1.1, "optB88-vdW": -1.37, "HSE06-D3(BJ)": -1.28, "ωB97M-V": -1.18, "spread": "0.27 eV (23%)"}, "vibrations": "calculated", "desorption": {"log10_prefactor_per_second_at_250_C": 18.6, "log10_rate_constant_per_second": {"r²SCAN+rVV10": [6.1, 8.5, 10.1], "rev-vdW-DF2": [6.7, 9.0, 10.5], "optB88-vdW": [3.4, 6.3, 8.3], "HSE06-D3(BJ)": [4.5, 7.2, 9.0], "ωB97M-V": [5.7, 8.2, 9.8], "spread": [3.3, 2.7, 2.2]}}}, "fastest_reaction_by_r²SCAN+rVV10_at_250_C": {"equation": "OH* + toluidine → C₇H₈N* + H₂O", "sort": "condensation of its N–H with the face's O–H group", "lengths_at_its_top_Å": {"N–H, parting": 1.24, "Si–O, parting": 2.08, "H–O, forming": 1.28, "Si–N, forming": 1.84}, "reaction_energy_with_the_by_product_in_the_gas_eV": {"r²SCAN+rVV10": 0.06, "rev-vdW-DF2": 0.05, "optB88-vdW": -0.12, "HSE06-D3(BJ)": -0.11, "ωB97M-V": -0.03, "spread": "0.18 eV"}, "desorption_barrier_of_the_by_product_eV": {"r²SCAN+rVV10": 0.53, "rev-vdW-DF2": 0.48, "optB88-vdW": 0.53, "HSE06-D3(BJ)": 0.5, "ωB97M-V": 0.49, "spread": "0.05 eV (9%)"}, "vibrations": "calculated", "log10_prefactor_per_second_at_250_C": 12.2}, "other_reactions": [{"equation": "toluidine → C₇H₈N* + H*, by N–H scission, opening one of the face's Si–O bonds", "r²SCAN+rVV10": {"reaction_energy_eV": -0.32}, "notes_on_the_results": {"doubts": ["At 250 °C its product mostly falls back."]}}]}}, "inhibitor_layers": {"Cu(111)": {"height_Å": 6.7, "bonds_to_the_face": {"N–Cu": {"for_each_molecule": 2.0, "mean_Å": 2.02}}, "share_of_the_face_hidden_from_above": 1.0, "widest_opening_from_above_Å": 0.4, "widest_opening_with_one_missing_Å": 1.6, "energy_of_adding_the_first_eV": {"r²SCAN+rVV10": -0.64, "rev-vdW-DF2": -0.21, "optB88-vdW": -0.28, "spread": "0.43 eV (67%)"}}, "SiO₂": {"form": "a layer of C₇H₈N from toluidine, held by N–Si bonds, in place of some of the face's OH (toluidine + OH* → C₇H₈N* + H₂O)", "molecules_in_the_cell": 5, "molecules_per_nm2": 3.4, "height_Å": 4.8, "bonds_to_the_face": {"N–Si": {"for_each_molecule": 1.0, "mean_Å": 1.7}}, "hydrogen_bonds": {"the face's O–H to its N": {"for_each_molecule": 0.2, "mean_Å": 1.83}, "its N–H to the face's O": {"for_each_molecule": 0.2, "mean_Å": 2.17}}, "share_of_the_face_hidden_from_above": 0.85, "widest_opening_from_above_Å": 3.5, "widest_opening_with_one_missing_Å": 3.7, "face's_protons_left_in_the_cell": {"O–H": 1}, "energy_of_adding_the_first_eV": {"r²SCAN+rVV10": 0.06, "rev-vdW-DF2": 0.05, "optB88-vdW": -0.11, "HSE06-D3(BJ)": -0.11, "ωB97M-V": -0.03, "spread": "0.17 eV"}, "notes_on_the_results": {"doubts": ["By r²SCAN+rVV10 this form wouldn't be taken up in 100 s at 100 Pa and then stay for a second, between 100 and 300 °C, so the layer may not form.", "At 200 °C, with the inhibitor at 100 Pa and what it gives off at 0.1 Pa, this layer's free energy is about 0.4 eV a cell above that of a layer of 1 molecule, by r²SCAN+rVV10 and a lone molecule's thermal terms. So it would fill only with more of the inhibitor, or less of that gas."]}}}, "precursor_on_a_full_layer": {"Cu(111)": {"whole_molecule": {"held_by": "no bond or hydrogen bond, going by distances", "shortest_distances_Å": {"its Hf to an inhibitor's H": 3.34}, "height_of_its_Hf_above_the_undisturbed_layer's_highest_heavy_atom_Å": 2.8, "bader_charge_of_the_bound_molecule_e": 0.0, "binding_energy_eV": {"r²SCAN+rVV10": -0.35, "rev-vdW-DF2": -0.31, "optB88-vdW": -0.47, "spread": "0.16 eV (46%)"}, "vibrations": "estimated", "desorption": {"log10_rate_constant_per_second": {"r²SCAN+rVV10": ["at once", "at once", "at once"], "rev-vdW-DF2": ["at once", "at once", "at once"], "optB88-vdW": [12.2, "at once", "at once"]}}}}, "SiO₂": "It wasn't calculated, since this layer isn't shown to stay at any of these temperatures, by any of the methods."}, "precursor_on_a_layer_with_one_molecule_missing": {"Cu(111)": {"not_searched": ["The products of scission of its Hf–Cl bond didn't keep their bonds as DFT relaxed them."], "whole_molecule": {"held_by": "no bond or hydrogen bond, going by distances", "shortest_distances_Å": {"its Hf to an inhibitor's C": 3.49}, "height_of_its_Hf_above_the_undisturbed_layer's_highest_heavy_atom_Å": 0.2, "bader_charge_of_the_bound_molecule_e": -0.03, "binding_energy_eV": {"r²SCAN+rVV10": -0.55, "rev-vdW-DF2": -0.44, "optB88-vdW": -0.64, "spread": "0.20 eV (36%)"}, "vibrations": "estimated", "desorption": {"log10_prefactor_per_second_at_250_C": 16.5, "log10_rate_constant_per_second": {"r²SCAN+rVV10": [11.2, 12.3, 12.9], "rev-vdW-DF2": [12.6, "at once", "at once"], "optB88-vdW": [10.1, 11.4, 12.2], "spread": [2.5, null, null]}}}, "notes_on_the_results": {"doubts": ["The whole precursor binds more strongly once it has entered between the inhibitors, which is listed as a reaction."]}}, "SiO₂": "It wasn't calculated, since this layer isn't shown to stay at any of these temperatures, by any of the methods."}, "comparison": {"about": "These are calculated steps on ideal slabs, and no forecast of whether or where a film grows, even where the methods agree. A rule that we built on such steps called 22 of 50 published cases of selective deposition rightly (44%), where always saying “no selectivity” gets 25. What follows comes from the same states as the rates above. The precursor's uptake is how often an empty site gains it for at least a second. Where the bound molecule stays that long, every collision is assumed to count, less any that a calculated saddle before that state turns back. Otherwise it's the collisions times the chance of its likeliest reaction that leaves its central atom there. It has a range where a product can fall back or carry that atom off, or where the whole molecule, if it ignored its neighbours, would fill most sites but leaves within a second, as the further step that uses that state up takes a second or no time. Where r²SCAN+rVV10 has a by-product leave within that second, its calculated exit is the further step, and gives no range. By our own criterion the inhibitor stays where a lone molecule takes the layer's form within 100 s at 100 Pa, and then can't return to the gas within a second. A form that loses an H to a metal, or an acidic one to a bare metallic nitride's N or a metal's adsorbed O (whose hop to the metal is assumed), stays instead unless it's over 0.2 eV uphill in free energy, with that H adsorbed or gone as H₂ at 0.1 Pa, and always where we lack the H's energy. The layer is then taken to be complete, unless heat removes one of its molecules, or takes one over the top of a scission on a metal (other than a β hydrogen's), within a second, which may only thin it, and the precursor then has no rate. Nor has it where a form that wouldn't last crosses such a top, or loses one of two fragments other than H, sooner than it returns to the gas. Otherwise, where no form stays the surface is taken to be clean, though a few molecules may still break there, and where only another form does, whose layer wasn't calculated, the precursor has no rate. A layer is full by our own cut-off on what a further molecule gains, and a missing molecule's site is as it was before the inhibitor came. Further bonds, cross-links and reactions of a molecule's leftover ligands are left out, and only a few sorts of loss were searched. A form that has given off a by-product is assumed not to return, though on a hydroxylated oxide it might, by taking a neighbouring OH's proton.", "the_inhibitor's_fate": {"Cu(111)": {"note": "These leave out its decomposition, which has no calculated rate.", "r²SCAN+rVV10": ["stays unless it decomposes", "stays but may not fill its layer", "stays only if its by-product can't return"], "rev-vdW-DF2": ["doesn't stay", "doesn't stay", "doesn't stay"], "optB88-vdW": ["reacts too slowly to stay", "doesn't stay", "doesn't stay"]}, "SiO₂": {"r²SCAN+rVV10": ["reacts too slowly to stay", "reacts too slowly to stay", "reacts too slowly to stay"], "rev-vdW-DF2": ["reacts too slowly to stay", "reacts too slowly to stay", "reacts too slowly to stay"], "optB88-vdW": ["reacts too slowly to stay", "reacts too slowly to stay", "reacts too slowly to stay"], "HSE06-D3(BJ)": ["reacts too slowly to stay", "reacts too slowly to stay", "reacts too slowly to stay"], "ωB97M-V": ["reacts too slowly to stay", "reacts too slowly to stay", "reacts too slowly to stay"]}}, "log10_of_the_precursor's_uptake_on_Cu(111)_over_that_on_SiO₂": {"without the inhibitor": {"r²SCAN+rVV10": ["-3.0 to 0.0", "-5.5 to 0.0", "-7.1 to 0.0"], "rev-vdW-DF2": ["-8.7 to 0.1", "-9.8 to 0.4", "-10.1 to 0.9"], "optB88-vdW": ["-8.1 to 0.0", "-9.6 to 0.0", "-10.5 to 0.0"], "spread": [5.7, 4.3, 3.4]}}, "at_250_C": {"the inhibitor": "By r²SCAN+rVV10, on Cu(111) the inhibitor stays but may not fill its layer, and on SiO₂ it reacts too slowly to stay. On Cu(111) the layer's form lasts only if the H that it loses is carried off. On Cu(111) the full layer's free energy is about 0.4 eV a cell above that of 1 of its 6 molecules, with its by-product at 0.1 Pa, so it may not fill. On Cu(111) no rate is given for the layer's loss by heat or H₂O. By rev-vdW-DF2 and optB88-vdW, on Cu(111) it doesn't stay.", "without the inhibitor": "By r²SCAN+rVV10, on Cu(111) the precursor is taken up by reacting (HfCl₄ → HfCl₃* + Cl*), at about 10^-1 s⁻¹, or at about 10^4 s⁻¹ if that product, which can fall back, is used up at once. On SiO₂ the precursor is taken up by reacting (O–H* + HfCl₄ → O–HfCl₃* + HCl), at about 10^4 s⁻¹. Its calculated uptake is left undecided between the two by all 3 methods."}}, "run_times": {"about": "Measured hours of all the calculations that this pair draws on, most of which other records share. A card is a GPU.", "programs": ["dft", "dft", "PET-MAD-S 1.6.0", "dft-python", "simple-dftd3 1.7"], "r²SCAN+rVV10": {"core_hours": 964.83}, "rev-vdW-DF2": {"core_hours": 179.76}, "optB88-vdW": {"core_hours": 171.22}, "HSE06-D3(BJ)": {"core_hours": 22.73, "card_hours": 0.03}, "ωB97M-V": {"core_hours": 55.9, "card_hours": 0.07}, "searches, and other runs": {"core_hours": 582.46, "card_hours": 0.23}}}